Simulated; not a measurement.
{"fragment": "Rh(CH2CHCH2)", "formula": "RhC3H5", "covered_by": "O*, 12 in the cell, or 11.9 a nm²", "face": "Rh(111)", "about": "Part of a network of reactions for the thermal atomic layer deposition of Rh on itself. The slab was cut from the crystal at rev-vdW-DF2's lattice (a = 3.811 Å), and is 6.6 Å thick, with its lowest 50% of atoms held. In rev-vdW-DF2's tests of this slab with Cl, CO and an adatom, a finer k-mesh than the energies' moved an energy of adsorption by up to 0.01 eV (0.6%), a wider cell (where the site was the same) by 0.04 eV (2.1%), and more held layers by 0.06 eV (3.0%), where the percentages are of those energies' mean size. The clean slab has no moment in rev-vdW-DF2, but r²SCAN+rVV10 has a magnetic state that is 3 meV an atom lower, which isn't used.", "method": "Plane-wave PAW DFT in our DFT code. rev-vdW-DF2 made the structures and vibrations, from starts that learned potentials proposed, and r²SCAN+rVV10, optB88-vdW and RPBE are single points on those structures. optB88-vdW is close kin to rev-vdW-DF2, so their agreement shows little. RPBE has no dispersion, so it binds large fragments too weakly, to the slab and to each other. A star marks what is adsorbed. Energies are electronic, with no zero-point energy unless they say so. PET-MAD ran with D3 dispersion. The slab is Rh64, with its lowest 32 atoms held, in a cell of 1.01 nm² by 25 Å, with a dipole correction. Its k-mesh is 2×2 shifted for structures and 3×3 shifted for energies, which are extrapolated from a Gaussian smearing of 0.2 eV. Each energy had a search for lower electronic states. rev-vdW-DF2's also tested for a magnet, and the other methods have spin only where it found one. In a bond or a structure the slab's atoms are marked (s) and the layer's (l), and z is from the slab's highest atom under the layer alone. Atoms count as bonded within 1.22 times the sum of their covalent radii plus 0.1 Å, and hollows of different stacking aren't told apart. Wavenumbers are with the slab held still, so by the reduced mass the stretch of a bond to one of its atoms is too low, by up to about half where that atom is much the lighter. The layer is held still too, so the stretch of a heavy atom's bond to one of its light atoms can be several times too low. The layer's copies are spectators, and whatever the equation names is added to them. Every structure has that same count, which stay whole on the slab but are arranged anew, and its energy is taken against the layer alone, as its own search arranged it, which needn't be the lowest way. What is added can squeeze the spectators into the rest of a small cell, which can cost more than on a wide face at this coverage. Only a metal atom that is added, bare or in a complex, may bond to spectators, and not if one of its ligands is their like. Any other bond to one counts as another species, and so as another step. Whether such a layer would form, or last at a process's temperature, isn't tested here.", "the_layer_alone_in_rev-vdW-DF2": {"copies_by_their_bonds": {"O to 3 Rh": 12}}, "known_errors": ["Against 9 binding energies of H, O and small molecules on Ru, Rh and Ir, derived from measurements, the mean absolute error was 0.33 eV (29% of the mean size) in rev-vdW-DF2, 0.49 (43%) in r²SCAN+rVV10, 0.33 (29%) in optB88-vdW and 0.29 (25%) in RPBE. In rev-vdW-DF2, all of them were too strong. RPBE's error is mostly that of NH₃ and two alkanes, which it binds too weakly or not at all. In rev-vdW-DF2, 7 differences between them of over 0.2 eV (0.61 on average) were 25% off, and 100% had the right sign. So rev-vdW-DF2 missed our pass mark (0.2 eV and 25%, with differences under 50% off and 85% right in sign). Trends between faces are barely tested. No measured case had a halogen, a precursor or a large ligand, or was on Mo or a compound.", "In all 26 whole reactions that were checked against tabulated enthalpies (of metal halides, carbonyls and RuO₄), all four methods put the way from the gaseous precursor to the film too far uphill, by a mean 1.6 to 1.9 eV a molecule (47% to 57% of the mean size). Their spread doesn't show this error, and how it's shared among the steps is unknown.", "That check is of clean faces. Among spectators only two values were checked, water's binding among O on Ru and CO's barrier to burning among O on Rh (with 0.44 of a layer, against the measured 0.5), and the mean absolute error was 0.18 eV (20% of the mean size) in rev-vdW-DF2, 0.33 (37%) in r²SCAN+rVV10, 0.18 (21%) in optB88-vdW and 0.27 (30%) in RPBE. These are too few for a pass.", "A lower arrangement may exist. A fragment that is no step's reactant has seldom had such a start.", "Of 161 random states and tops on covered faces, a search twice as long from another seed found one lower by over 0.1 eV for 29 (18%), by 1.12 eV at most, and only a higher one for 25. It found one for 1 of the 2 that had none.", "In 14 random cases with no spin in the narrower cells, VASP's r²SCAN+rVV10 gave the saddles' heights over their two ends within 0.008 eV of this program's on average (1.0% of their mean size), and 0.04 eV at worst."], "search": "The learned potential PET-MAD relaxed 56 starts, and then 32 changes to the lowest. Another learned potential relaxed the lowest again. DFT relaxed 5 of the proposed structures.", "reaction": "Rh(solid) + 3 CH4(g) → Rh(CH2CHCH2)* + 3.5 H2(g)", "its_energy_eV": {"covered": {"rev-vdW-DF2": 3.31, "r²SCAN+rVV10": 3.42, "optB88-vdW": 3.15, "RPBE": 4.21, "range": "1.06 eV, 30% of their mean size (0.27 eV without RPBE)", "signs": "agree"}, "clean": {"rev-vdW-DF2": 3.08, "r²SCAN+rVV10": 3.31, "optB88-vdW": 2.99, "RPBE": 3.74}}, "rise_from_the_clean_face_eV": {"rev-vdW-DF2": 0.23, "r²SCAN+rVV10": 0.11, "optB88-vdW": 0.15, "RPBE": 0.47, "range": "0.36 eV, 150% of their mean size (0.12 eV without RPBE)", "signs": "agree"}, "in_rev-vdW-DF2": {"bonded": "Rh to 3 Rh; Rh to a spectator's O", "bonded_on_the_clean_face": "Rh to 3 Rh", "bonds_to_the_slab_Å": {"Rh1–Rh(s)": [2.49, 2.83, 2.86]}, "own_bonds_Å": {"Rh1–C2": 2.18, "C2–H3": 1.1, "C2–H4": 1.09, "Rh1–C5": 2.16, "C2–C5": 1.41, "C5–H6": 1.09, "Rh1–C7": 2.1, "C5–C7": 1.43, "C7–H8": 1.09, "C7–H9": 1.1}, "bader_charge_e": 0.62, "bader_charges_e": {"Rh1": 0.52, "C2": -0.11, "H3": 0.05, "H4": 0.07, "C5": -0.05, "H6": 0.09, "C7": -0.1, "H8": 0.09, "H9": 0.05}, "work_function_eV": {"the_layer_alone": 6.73, "with_it": 5.44}, "wavenumbers_cm-1": "49 79 102 115 159 176 341 372 414 500 703 740 891 920 940 984 1002 1184 1211 1373 1444 1476 2997 3001 3078 3108 3116", "to_the_nearest_spectators_Å": ["Rh1–O(l) 1.95", "H6–O(l) 2.37", "H8–O(l) 2.57"], "structure_Å": "Rh1 0.00 0.00 2.04; C2 0.56 -1.69 3.30; H3 -0.26 -1.57 4.02; H4 0.70 -2.69 2.89; C5 1.61 -0.75 3.26; H6 2.55 -1.00 2.76; C7 1.31 0.61 3.57; H8 2.03 1.39 3.34; H9 0.60 0.84 4.38; Rh(s) -0.45 -1.82 -0.12; Rh(s) -1.83 0.52 -0.06; Rh(s) 0.83 0.45 -0.26; O(l) -1.07 1.55 1.52; O(l) 3.31 -2.55 1.14; O(l) 3.31 1.95 1.19"}, "run_times": ["a search for a fragment's layers with the learned potential PET-MAD (84 atoms): 712 s on 16 vCPUs (AMD EPYC).", "anneals by molecular dynamics, and relaxations with a learned potential, and not DFT (76 atoms): 110 s on one shared H100.", "relaxations with a learned potential, and not DFT, 2 runs (76 to 85 atoms): 1 to 2 s each on one shared H100.", "rev-vdW-DF2 relaxation of a slab in our DFT code, 10 runs (76 to 85 atoms): 27 to 1,005 s each on 16 vCPUs (AMD EPYC, Intel Xeon).", "rev-vdW-DF2 single point on a slab in our DFT code, with a search for lower electronic states, 4 runs (76 to 85 atoms): 28 to 1,100 s each on 16 vCPUs (AMD EPYC, Intel Xeon).", "a search for a fragment's poses with the learned potential PET-MAD (73 atoms): 285 s on 16 vCPUs (AMD EPYC).", "a search for a fragment's poses among spectators with the learned potential PET-MAD (85 atoms): 310 s on 16 vCPUs (Intel Xeon).", "r²SCAN+rVV10 single point on a slab in our DFT code, with a search for lower electronic states, 2 runs (76 to 85 atoms): 192 to 254 s each on 16 vCPUs (AMD EPYC, Intel Xeon).", "optB88-vdW single point on a slab in our DFT code, with a search for lower electronic states, 2 runs (76 to 85 atoms): 63 to 78 s each on 16 vCPUs (AMD EPYC).", "RPBE single point on a slab in our DFT code, with a search for lower electronic states, 2 runs (76 to 85 atoms): 41 to 48 s each on 16 vCPUs (AMD EPYC).", "rev-vdW-DF2 force constants of an adsorbate by finite differences in our DFT code, 2 runs (85 atoms): 733 to 1,184 s each on 16 vCPUs (AMD EPYC, Intel Xeon)."]}